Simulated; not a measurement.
{"formula": "In2Te2Se", "space_group": "Cc", "property": "point defect", "of": {"defect": "Te on In's site", "site": ["In", "4a", 0.046, 0.2575, 0.5094]}, "method": {"name": "HSE06 supercell at one k-point, with the atoms held where r²SCAN+rVV10 left them after a search in PBEsol, and corrected for its size", "program": "VASP 6.6.1, with our DFT code for the band gap and the permittivities, and pydefect 0.10.1 for the correction", "known_error": "This sort of defect wasn't checked systematically, but donors' levels deeper than 0.1 eV were 0.3 eV from measured ones on average, and anion vacancies' 0.5 eV; it binds localised holes less deeply than our study in r²SCAN, by up to 2 eV in the widest gaps."}, "notes": ["Charges from +3 to −3 were calculated, in a supercell of 50 atoms whose images lie 12.2 Å apart. There, at one mean-value k-point, away from Γ, VASP relaxed 29 defect structures with PBEsol, and then, with r²SCAN+rVV10, the best at each charge that the defect held. A relaxation stops, often at its first step in the second functional, once it is predicted to gain under 4 meV more in the first or 8 meV in the second, and that gain is counted. One that runs out of steps may have up to 50 meV left. The size correction (after Kumagai and Oba) uses a static permittivity of 10.8 to 15.1 by axis. Of two sites it is on the one that is lowest at a charge of +3, by 0.17 eV in PBEsol. Its other charges were started only there, and on another site its levels may differ.", "Only the nearest neighbours are listed, so longer bonds may be left out.", "The remaining notes are on the crystal's structure and ground state.", "The gap in r²SCAN+rVV10 is typically 20 to 30% too narrow, by our tests.", "With spin–orbit coupling a gap in r²SCAN+rVV10 is usually too narrow, so it needn't be nearer the real one than the gap without."], "caution": "Some of these results are doubtful; see the notes after them.", "structure": {"cell": {"a": 7.445, "b": 12.829, "c": 7.536, "beta": 109.44}, "sites": [["In", "4a", 0, 0.0895, 0], ["In", "4a", 0.046, 0.2575, 0.5094], ["Te", "4a", 0.1494, 0.2773, 0.9034], ["Te", "4a", 0.1939, 0.076, 0.3937], ["Se", "4a", 0.1397, 0.4185, 0.3629]], "relaxed_in": "r²SCAN+rVV10", "starting_structure": "a calculated one, made by putting other elements into a structure from the Materials Project or the Crystallography Open Database and relaxing it with the learned potential PET-OMat"}, "values": {"host_band_gap_eV": 1.69, "stable_charges": [3, 2, 1, 0, -1], "transition_levels": [{"charges": "+3/+2", "above_valence_band_eV": 0.02, "below_conduction_band_eV": 1.67}, {"charges": "+2/+1", "above_valence_band_eV": 0.11, "below_conduction_band_eV": 1.57}, {"charges": "+1/0", "above_valence_band_eV": 0.62, "below_conduction_band_eV": 1.06}, {"charges": "0/-1", "above_valence_band_eV": 0.84, "below_conduction_band_eV": 0.85}]}, "ground_state": {"method": "r²SCAN+rVV10", "program": "our DFT code", "energy_above_hull_meV_per_atom": 11, "magnetic_order": "none"}, "notes_on_the_results": {"notes": ["VASP then ran HSE06 on eight of the defect's structures and on the perfect cell, with the atoms held. Those are the states that were stable in r²SCAN or might become so, and the hybrid hasn't tested any other charge. The valence-band top is the perfect cell's highest level, moved by r²SCAN's step from its k-point to the true top, and the gap of 1.7 eV is HSE06's by our DFT code. These values leave out spin–orbit coupling, which narrows the ground state's gap by 0.17 eV.", "As the Fermi level rises through the gap, the defect's charge goes from +3 to +2, then +1, then 0, then −1. (+3/+2) lies 0.02 eV above the valence-band top and 1.67 eV below the conduction-band bottom. (+2/+1) lies 0.11 eV above the valence-band top and 1.57 eV below the conduction-band bottom. (+1/0) lies 0.62 eV above the valence-band top and 1.06 eV below the conduction-band bottom. (0/−1) lies 0.84 eV above the valence-band top and 0.85 eV below the conduction-band bottom.", "Counting from the valence-band top, the study from r²SCAN+rVV10's energies, in the same gap, has (+2/+1) at 0.04 eV; (+1/0) unsettled at 0.60 eV; (0/−1) at 0.86 eV; (−1/−2) at 1.58 eV; (−2/−3) at 1.66 eV. That study's energy at a charge of 0 isn't plain r²SCAN's, whose self-interaction tends to spread a carrier. The trapped hole's energy is taken from its orbital, as calculated in the same structure without that carrier.", "At a charge of +3, it has 1 Se at 2.51 Å and 2 Te at 2.86 to 2.95 Å, where In had 1 Se at 2.55 Å and 3 Te at 2.83 Å (of which 1 Te is now 3.32 Å away), and one Se and one Te have formed a bond of 2.67 Å. At a charge of +2, with one unpaired electron and 72% of the atoms' spin on two Te and two Se, it has 1 Se at 2.56 Å and 3 Te at 2.98 to 3.16 Å, where In had 1 Se at 2.55 Å and 3 Te at 2.83 Å, and one Se and one Te have formed a bond of 2.87 Å. At a charge of +1, it has 1 Se at 2.60 Å and 3 Te at 3.05 to 3.10 Å, where In had 1 Se at 2.55 Å and 3 Te at 2.83 Å. At a charge of 0, with one unpaired electron and 82% of the atoms' spin on two Te, it has 1 Se at 2.57 Å and 2 Te at 2.94 to 3.15 Å, where In had 1 Se at 2.55 Å and 3 Te at 2.83 Å (of which 1 Te is now 3.41 Å away), and lies 0.6 Å off the site. At a charge of −1, it has 1 Se at 2.59 Å and 2 Te at 2.94 to 3.16 Å, where In had 1 Se at 2.55 Å and 3 Te at 2.83 Å (of which 1 Te is now 3.80 Å away), and lies 0.9 Å off the site.", "With self-interaction taken out, the study in r²SCAN traps a hole 0.86 eV from the valence-band top, at a charge of 0. Methods can differ by half an eV or more on such a carrier, even on one structure.", "That near the valence-band top, and at so high a charge, (+3/+2) and (+2/+1) may not lie in the gap at all, given the error of the correction for the cell's size.", "The charges +2 and 0 are stable by 0.11 eV at most, which is within this method's error, so they may not all be stable."]}, "run_times": {"this_property": ["Our DFT code, r²SCAN single point, 2 runs (10 atoms): 18 s (3×3×3 k-mesh) and 29 s (5×5×5 k-mesh) on 4 vCPUs.", "Our DFT code, r²SCAN single point with band energies, 3 runs (10 atoms): from 8 s (3×3×3 k-mesh, bands at 5 k-points) to 52 s (3×3×3 k-mesh, bands at 76 k-points) on 4 vCPUs, summing to 79 s.", "Our DFT code, HSE06 single point with band energies (10 atoms, 60 k-points, bands at 3 k-points): 2.7 min on 32 vCPUs (Intel Xeon).", "Our DFT code, r²SCAN DFPT Γ-point phonons, permittivity and Born charges with their ground state (10 atoms, 84 k-points, 135-point k-mesh for the density and further k-points of its own for the field's response): 7.0 min on 4 vCPUs (AMD EPYC).", "pydefect, finite-size charge corrections, 41 runs: 2 to 3 s each on 4 vCPUs, summing to 97 s.", "Its runs, timed or not, include those on the perfect crystal, and the semilocal search for the defect's structures."]}}